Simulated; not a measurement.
{"formula": "Ca6Pt2N", "space_group": "P2_1/c", "property": "relaxed structure and formation energy", "method": {"name": "r²SCAN", "program": "our DFT code", "known_error": "On alloys and other crystals with few anions or none in our tests, it missed measured formation enthalpies by 0.05 eV per atom and volumes by 1.5% on average. Its competing phases and elements may have used any of our builds. Put on one zero, their energies agreed within 0.13 meV per atom in nine of ten, but about one magnetic run in fifty ended in another state."}, "notes": ["A learned potential took the relaxation's first steps, and DFT finished it. No distortion of lower symmetry was looked for, except any that an order of spins or orbitals brings, so the crystal may be unstable against one.", "The values with spin–orbit coupling rest on a further run, with no atom moved. All the others leave it out. In our tests on six compounds, our DFT code and VASP differed by 0.01 eV per atom on average in the coupling's effect on the formation energy.", "The hull is built from a list of measured and predicted phases of these elements, in the same method. Most of those were relaxed by a learned potential and then loosely by DFT, which in a few left the potential's cell as it was.", "In our tests the cohesive energies of 22 transition metals missed by 0.4 eV per atom on average, and a compound carries its elements' errors in proportion.", "The states at the Fermi level are averaged over about 0.1 eV.", "A label such as Ca1 counts that element's sites, in the structure's order.", "The formation energy is relative to fcc Ca, fcc Pt and N₂ molecules.", "Our list of phases has no other structure of this formula, so none was compared."], "values": {"formation_energy_eV_per_atom": -0.821, "energy_above_hull_meV_per_atom": 23, "cohesive_energy_eV_per_atom": 4.0, "band_gap_eV": 0.0, "states_at_fermi_level_per_eV_per_atom": 0.45, "unenhanced_sommerfeld_coefficient_mJ_per_K2_per_mol_of_atoms": 1.06, "density_g_per_cm3": 4.63, "volume_Å3_per_atom": 25.71, "magnetic_order": "none", "formation_energy_with_spin_orbit_eV_per_atom": -0.796, "band_gap_with_spin_orbit_eV": 0.0, "states_at_fermi_level_with_spin_orbit_per_eV_per_atom": 0.42, "dimensions_of_bonding": 3, "is_polar": false, "nearest_neighbours_Å": {"Ca–N": 2.38, "Ca–Pt": 2.88}, "neighbours": {"Ca1": "1 N at 2.38 Å and 2 Pt at 2.89 and 2.98 Å", "Ca2": "1 N at 2.47 Å and 3 Pt (1 at 3.04, 1 at 3.10 and 1 at 3.21 Å)", "Ca3": "1 N at 2.38 Å and 3 Pt (1 at 2.88, 1 at 3.07 and 1 at 3.27 Å)", "Pt": "8 Ca at 2.88 to 3.27 Å", "N": "6 Ca (4 at 2.38 and 2 at 2.47 Å) [NCa₆ octahedron]"}, "shortest_distances_of_other_pairs_Å": {"Ca–Ca": 3.35}, "lowest_mixture_of_other_formulas": [{"formula": "Ca7Pt3", "space_group": "Pnma", "share_of_atoms": 0.444, "formation_energy_eV_per_atom": -0.769, "structure_is_by_analogy": true}, {"formula": "Ca2N", "space_group": "R-3m", "share_of_atoms": 0.333, "formation_energy_eV_per_atom": -0.897, "structure_is_from": "the Materials Project"}, {"formula": "Ca3Pt2", "space_group": "R-3", "share_of_atoms": 0.222, "formation_energy_eV_per_atom": -0.911, "structure_is_from": "the Materials Project"}], "energy_above_that_mixture_meV_per_atom": 23}, "structure": {"cell": {"a": 6.589, "b": 7.535, "c": 11.341, "beta": 124.73}, "sites": [["Ca", "4e", 0.1256, 0.0355, 0.2409], ["Ca", "4e", 0.2073, 0.708, 0.0575], ["Ca", "4e", 0.3611, 0.1537, 0.0572], ["Pt", "4e", 0.285, 0.1056, 0.7479], ["N", "2a", 0, 0, 0]], "relaxed_in": "r²SCAN", "before_relaxation": {"source": "a calculated one from the Alexandria database", "space_group": "P2_1/c", "cell": {"a": 6.613, "b": 7.566, "c": 11.396, "beta": 124.46}, "sites": [["Ca", "4e", 0.1251, 0.0342, 0.2406], ["Ca", "4e", 0.2087, 0.7074, 0.0572], ["Ca", "4e", 0.3612, 0.1555, 0.0566], ["Pt", "4e", 0.2861, 0.1055, 0.7481], ["N", "2a", 0, 0, 0]]}}, "notes_on_the_results": {"notes": ["The relaxed crystal is itself among the listed phases, one from Alexandria.", "No moments survive from a start with parallel spins."]}, "run_times": {"relaxation_and_ground_state": ["The learned potential PET-MAD, first guess at the structure, which DFT may not use (18 atoms): 16 s on 4 vCPUs (AMD EPYC).", "Our DFT code, r²SCAN single point (18 atoms, 24 k-points, spin-polarised): 45 s on 4 vCPUs (AMD EPYC).", "Our DFT code, r²SCAN single point, 3 runs (18 atoms): from 9 s (72 k-points, light settings) to 23 s (200 k-points) on 16 vCPUs, summing to 51 s.", "Our DFT code, r²SCAN relaxation (18 atoms, 96 k-points, 4 steps): 23 s on 16 vCPUs (AMD EPYC).", "Our DFT code, r²SCAN single point with band energies (18 atoms, 96 k-points, bands at 162 k-points): 22 s on 16 vCPUs (AMD EPYC).", "Our DFT code, r²SCAN single point with density of states (18 atoms, 54 k-points, 432-point k-mesh for the density of states): 20 s on 16 vCPUs (AMD EPYC).", "Our DFT code, r²SCAN+SOC single point with density of states (18 atoms, 54 k-points, 432-point k-mesh for the density of states): 2.4 min on 16 vCPUs (Intel Xeon).", "Together these used 73 vCPU-minutes."]}}